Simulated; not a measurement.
{"material": "amorphous Hf₀.₆Ge₀.₄O₂ on 4H-SiC", "family": "amorphous insulators on GaN and silicon carbide", "design": {"channel": "4H-SiC", "host": "Hf", "guest": "Ge", "share": 0.4, "nitrogen": 0}, "what": "one periodic stack of amorphous Hf₀.₆Ge₀.₄O₂ and 4H-SiC(0001), with two interfaces", "formula": "Hf20C120Ge13H24O78Si120", "method": "Quenched from the melt with the learned potential PET-MAD, and partly relaxed in r²SCAN with the channel's inner planes held. The barriers use this stack's line-up, HSE06 edges for the channel, and dielectric-dependent PBE0 edges for the vibrating glass. The channel is two mirrored halves, whose backs are capped with hydrogen and face each other across a gap.", "check_against_measurements": {"summary": "Barriers for holes were compared with 18 photoemission values from three groups, mostly of simple oxides on GaN. A change of insulator within one group's values was 0.63 eV off, against 1.03 eV for predicting no change, but among the metal oxides alone it was hardly better than predicting no change. Barriers for electrons failed the same check (1.6 eV off, no better than no change), and oxynitrides, the interface's own dipole and the other properties are unchecked.", "properties": {"barrier for holes": {"bar": "missed, with an error in a change of 0.63 eV, where 0.5 was allowed and predicting no change gives 1.03", "least_change_taken_as_resolved": "0.65 eV"}}, "failed": {"barrier for electrons": "an error in a change of 1.63 eV, against a bar of 0.50 and 1.60 for predicting no change"}}, "known_limit": "Against 12 measured cases on GaN and SiC, ten of this method's conduction edges were within about 0.8 eV, as often high as low. MgO's was about 3 eV too low, and that of an oxide of Al and Ti 1.5 eV too high. So a change in the barrier for electrons between insulators was no better than predicting none.", "caveats": ["By our own rule, a cell is partly crystallised if its cations' strongest Bragg peak is over half a perfect crystal's. Glassy ones have 0.15 to 0.4 of it, and some lie between.", "The hybrid's gaps of these glasses can miss those of real films by about 2 eV either way. Silica's is 9.9 eV against a measured 8.9 (Afanas'ev and Stesmans, 2000), and MgO's barriers on GaN are 2.3 eV for holes and 0.1 for electrons, against a measured 1.2 and 2.8 (Supardan and colleagues, 2019)."], "against_photoemission": "This very pair wasn't compared. In the check's HfO₂ on 4H-SiC, the insulator's conduction edge over the channel's valence edge is 0.23 eV above one group's measured value, and the barrier for holes is 0.57 eV above one group's measured value. This design may miss by another amount.", "quench_ps": 13.8, "partly_crystallised": false, "strongest_bragg_peak_of_the_cations": 0.285, "barriers_ev": {"electrons": 0.534, "holes": 2.564}, "r2scan_gap_at_one_k_point_ev": 1.582, "largest_force_left_ev_angstrom": 1.425, "structure_from_learned_potential": {"lattice_angstrom": [[9.228, 5.328, 0.0], [-9.228, 5.328, 0.0], [0.0, 0.0, 46.673]], "sites_fractional": [["Si", 0.9964, 0.4953, 0.5885], ["Si", 0.162, 0.8305, 0.5894], ["Si", 0.0035, 0.003, 0.5875], ["Si", 0.1703, 0.3349, 0.5877], ["Si", 0.3316, 0.6588, 0.5898], ["Si", 0.335, 0.1688, 0.5863], ["Si", 0.5062, 0.5042, 0.5878], ["Si", 0.6711, 0.834, 0.5872], ["Si", 0.4997, 0.9999, 0.5883], ["Si", 0.6659, 0.3349, 0.5851], ["Si", 0.8353, 0.6675, 0.5868], ["Si", 0.8361, 0.1676, 0.5878], ["C", 0.1663, 0.6646, 0.5757], ["C", 0.3316, 0.9977, 0.5745], ["C", 0.1672, 0.1675, 0.5733], ["C", 0.3366, 0.4996, 0.5738], ["C", 0.4993, 0.8304, 0.5754], ["C", 0.4995, 0.3356, 0.5725], ["C", 0.6695, 0.6684, 0.5731], ["C", 0.8356, 0.0017, 0.5739], ["C", 0.6682, 0.166, 0.5739], ["C", 0.8353, 0.5012, 0.573], ["C", 0.0011, 0.8356, 0.5736], ["C", 0.0015, 0.3327, 0.5738], ["Si", 0.1667, 0.6663, 0.5345], ["Si", 0.3326, 0.999, 0.5339], ["Si", 0.1665, 0.1668, 0.5333], ["Si", 0.3339, 0.5, 0.5337], ["Si", 0.4992, 0.8322, 0.5342], ["Si", 0.4995, 0.3341, 0.5329], ["Si", 0.6669, 0.6668, 0.5332], ["Si", 0.8338, 0.0004, 0.5335], ["Si", 0.667, 0.1661, 0.5335], ["Si", 0.8342, 0.5006, 0.5332], ["Si", 0.0004, 0.834, 0.5335], ["Si", 0.0002, 0.3333, 0.5336], ["C", 0.1667, 0.5, 0.5198], ["C", 0.3333, 0.8333, 0.5198], ["C", 0.1667, 1.0, 0.5198], ["C", 0.3333, 0.3333, 0.5198], ["C", 0.5, 0.6667, 0.5198], ["C", 0.5, 0.1667, 0.5198], ["C", 0.6667, 0.5, 0.5198], ["C", 0.8333, 0.8333, 0.5198], ["C", 0.6667, 1.0, 0.5198], ["C", 0.8333, 0.3333, 0.5198], ["C", 0.0, 0.6667, 0.5198], ["C", 0.0, 0.1667, 0.5198], ["Si", 0.1667, 0.5, 0.4793], ["Si", 0.3333, 0.8333, 0.4793], ["Si", 0.1667, 1.0, 0.4793], ["Si", 0.3333, 0.3333, 0.4793], ["Si", 0.5, 0.6667, 0.4793], ["Si", 0.5, 0.1667, 0.4793], ["Si", 0.6667, 0.5, 0.4793], ["Si", 0.8333, 0.8333, 0.4793], ["Si", 0.6667, 1.0, 0.4793], ["Si", 0.8333, 0.3333, 0.4793], ["Si", 0.0, 0.6667, 0.4793], ["Si", 0.0, 0.1667, 0.4793], ["C", 0.1667, 0.6667, 0.4657], ["C", 0.3333, 0.0, 0.4657], ["C", 0.1667, 0.1667, 0.4657], ["C", 0.3333, 0.5, 0.4657], ["C", 0.5, 0.8333, 0.4657], ["C", 0.5, 0.3333, 0.4657], ["C", 0.6667, 0.6667, 0.4657], ["C", 0.8333, 0.0, 0.4657], ["C", 0.6667, 0.1667, 0.4657], ["C", 0.8333, 0.5, 0.4657], ["C", 0.0, 0.8333, 0.4657], ["C", 0.0, 0.3333, 0.4657], ["Si", 0.1667, 0.6667, 0.4253], ["Si", 0.3333, 0.0, 0.4253], ["Si", 0.1667, 0.1667, 0.4253], ["Si", 0.3333, 0.5, 0.4253], ["Si", 0.5, 0.8333, 0.4253], ["Si", 0.5, 0.3333, 0.4253], ["Si", 0.6667, 0.6667, 0.4253], ["Si", 0.8333, 0.0, 0.4253], ["Si", 0.6667, 0.1667, 0.4253], ["Si", 0.8333, 0.5, 0.4253], ["Si", 0.0, 0.8333, 0.4253], ["Si", 0.0, 0.3333, 0.4253], ["C", 1.0, 0.5, 0.4119], ["C", 0.1667, 0.8333, 0.4119], ["C", 0.0, 0.0, 0.4119], ["C", 0.1667, 0.3333, 0.4119], ["C", 0.3333, 0.6667, 0.4119], ["C", 0.3333, 0.1667, 0.4119], ["C", 0.5, 0.5, 0.4119], ["C", 0.6667, 0.8333, 0.4119], ["C", 0.5, 1.0, 0.4119], ["C", 0.6667, 0.3333, 0.4119], ["C", 0.8333, 0.6667, 0.4119], ["C", 0.8333, 0.1667, 0.4119], ["Si", 1.0, 0.5, 0.3714], ["Si", 0.1667, 0.8333, 0.3714], ["Si", 0.0, 0.0, 0.3714], ["Si", 0.1667, 0.3333, 0.3714], ["Si", 0.3333, 0.6667, 0.3714], ["Si", 0.3333, 0.1667, 0.3714], ["Si", 0.5, 0.5, 0.3714], ["Si", 0.6667, 0.8333, 0.3714], ["Si", 0.5, 1.0, 0.3714], ["Si", 0.6667, 0.3333, 0.3714], ["Si", 0.8333, 0.6667, 0.3714], ["Si", 0.8333, 0.1667, 0.3714], ["C", 0.1667, 0.6667, 0.3578], ["C", 0.3333, 0.0, 0.3578], ["C", 0.1667, 0.1667, 0.3578], ["C", 0.3333, 0.5, 0.3578], ["C", 0.5, 0.8333, 0.3578], ["C", 0.5, 0.3333, 0.3578], ["C", 0.6667, 0.6667, 0.3578], ["C", 0.8333, 0.0, 0.3578], ["C", 0.6667, 0.1667, 0.3578], ["C", 0.8333, 0.5, 0.3578], ["C", 0.0, 0.8333, 0.3578], ["C", 0.0, 0.3333, 0.3578], ["H", 0.1667, 0.6667, 0.3349], ["H", 0.3333, 0.0, 0.3349], ["H", 0.1667, 0.1667, 0.3349], ["H", 0.3333, 0.5, 0.3349], ["H", 0.5, 0.8333, 0.3349], ["H", 0.5, 0.3333, 0.3349], ["H", 0.6667, 0.6667, 0.3349], ["H", 0.8333, 0.0, 0.3349], ["H", 0.6667, 0.1667, 0.3349], ["H", 0.8333, 0.5, 0.3349], ["H", 0.0, 0.8333, 0.3349], ["H", 0.0, 0.3333, 0.3349], ["Si", 0.0001, 0.5053, 0.0006], ["Si", 0.1729, 0.8406, 0.9978], ["Si", 0.0007, 0.0056, 0.9985], ["Si", 0.1622, 0.3335, 0.999], ["Si", 0.3316, 0.6687, 0.9989], ["Si", 0.3373, 0.1725, 0.9991], ["Si", 0.5015, 0.5052, 0.0017], ["Si", 0.668, 0.8354, 0.9989], ["Si", 0.5047, 0.0065, 0.9985], ["Si", 0.6662, 0.3373, 0.9997], ["Si", 0.8328, 0.6688, 0.9992], ["Si", 0.8366, 0.1726, 0.0033], ["C", 0.1671, 0.6724, 0.0133], ["C", 0.3367, 0.0052, 0.0126], ["C", 0.1684, 0.1693, 0.0127], ["C", 0.3308, 0.501, 0.0129], ["C", 0.501, 0.8366, 0.0122], ["C", 0.5008, 0.3363, 0.0138], ["C", 0.6692, 0.6712, 0.0141], ["C", 0.8344, 0.0021, 0.0137], ["C", 0.6677, 0.1716, 0.0139], ["C", 0.8324, 0.5029, 0.0134], ["C", 0.0024, 0.8377, 0.0113], ["C", 0.0026, 0.3401, 0.0147], ["Si", 0.1669, 0.6681, 0.0536], ["Si", 0.3338, 0.0006, 0.0533], ["Si", 0.167, 0.167, 0.0534], ["Si", 0.3323, 0.5, 0.0535], ["Si", 0.5002, 0.834, 0.0531], ["Si", 0.5, 0.3334, 0.054], ["Si", 0.6675, 0.6678, 0.054], ["Si", 0.8335, 0.9995, 0.0539], ["Si", 0.6662, 0.1674, 0.054], ["Si", 0.8329, 0.5004, 0.0538], ["Si", 0.0007, 0.8343, 0.0529], ["Si", 0.0011, 0.3351, 0.0544], ["C", 0.1667, 0.5, 0.0673], ["C", 0.3333, 0.8333, 0.0673], ["C", 0.1667, 1.0, 0.0673], ["C", 0.3333, 0.3333, 0.0673], ["C", 0.5, 0.6667, 0.0673], ["C", 0.5, 0.1667, 0.0673], ["C", 0.6667, 0.5, 0.0673], ["C", 0.8333, 0.8333, 0.0673], ["C", 0.6667, 1.0, 0.0673], ["C", 0.8333, 0.3333, 0.0673], ["C", 0.0, 0.6667, 0.0673], ["C", 0.0, 0.1667, 0.0673], ["Si", 0.1667, 0.5, 0.1079], ["Si", 0.3333, 0.8333, 0.1079], ["Si", 0.1667, 1.0, 0.1079], ["Si", 0.3333, 0.3333, 0.1079], ["Si", 0.5, 0.6667, 0.1079], ["Si", 0.5, 0.1667, 0.1079], ["Si", 0.6667, 0.5, 0.1079], ["Si", 0.8333, 0.8333, 0.1079], ["Si", 0.6667, 1.0, 0.1079], ["Si", 0.8333, 0.3333, 0.1079], ["Si", 0.0, 0.6667, 0.1079], ["Si", 0.0, 0.1667, 0.1079], ["C", 0.1667, 0.6667, 0.1214], ["C", 0.3333, 0.0, 0.1214], ["C", 0.1667, 0.1667, 0.1214], ["C", 0.3333, 0.5, 0.1214], ["C", 0.5, 0.8333, 0.1214], ["C", 0.5, 0.3333, 0.1214], ["C", 0.6667, 0.6667, 0.1214], ["C", 0.8333, 0.0, 0.1214], ["C", 0.6667, 0.1667, 0.1214], ["C", 0.8333, 0.5, 0.1214], ["C", 0.0, 0.8333, 0.1214], ["C", 0.0, 0.3333, 0.1214], ["Si", 0.1667, 0.6667, 0.1618], ["Si", 0.3333, 0.0, 0.1618], ["Si", 0.1667, 0.1667, 0.1618], ["Si", 0.3333, 0.5, 0.1618], ["Si", 0.5, 0.8333, 0.1618], ["Si", 0.5, 0.3333, 0.1618], ["Si", 0.6667, 0.6667, 0.1618], ["Si", 0.8333, 0.0, 0.1618], ["Si", 0.6667, 0.1667, 0.1618], ["Si", 0.8333, 0.5, 0.1618], ["Si", 0.0, 0.8333, 0.1618], ["Si", 0.0, 0.3333, 0.1618], ["C", 1.0, 0.5, 0.1752], ["C", 0.1667, 0.8333, 0.1752], ["C", 0.0, 0.0, 0.1752], ["C", 0.1667, 0.3333, 0.1752], ["C", 0.3333, 0.6667, 0.1752], ["C", 0.3333, 0.1667, 0.1752], ["C", 0.5, 0.5, 0.1752], ["C", 0.6667, 0.8333, 0.1752], ["C", 0.5, 1.0, 0.1752], ["C", 0.6667, 0.3333, 0.1752], ["C", 0.8333, 0.6667, 0.1752], ["C", 0.8333, 0.1667, 0.1752], ["Si", 1.0, 0.5, 0.2158], ["Si", 0.1667, 0.8333, 0.2158], ["Si", 0.0, 0.0, 0.2158], ["Si", 0.1667, 0.3333, 0.2158], ["Si", 0.3333, 0.6667, 0.2158], ["Si", 0.3333, 0.1667, 0.2158], ["Si", 0.5, 0.5, 0.2158], ["Si", 0.6667, 0.8333, 0.2158], ["Si", 0.5, 1.0, 0.2158], ["Si", 0.6667, 0.3333, 0.2158], ["Si", 0.8333, 0.6667, 0.2158], ["Si", 0.8333, 0.1667, 0.2158], ["C", 0.1667, 0.6667, 0.2293], ["C", 0.3333, 0.0, 0.2293], ["C", 0.1667, 0.1667, 0.2293], ["C", 0.3333, 0.5, 0.2293], ["C", 0.5, 0.8333, 0.2293], ["C", 0.5, 0.3333, 0.2293], ["C", 0.6667, 0.6667, 0.2293], ["C", 0.8333, 0.0, 0.2293], ["C", 0.6667, 0.1667, 0.2293], ["C", 0.8333, 0.5, 0.2293], ["C", 0.0, 0.8333, 0.2293], ["C", 0.0, 0.3333, 0.2293], ["H", 0.1667, 0.6667, 0.2522], ["H", 0.3333, 0.0, 0.2522], ["H", 0.1667, 0.1667, 0.2522], ["H", 0.3333, 0.5, 0.2522], ["H", 0.5, 0.8333, 0.2522], ["H", 0.5, 0.3333, 0.2522], ["H", 0.6667, 0.6667, 0.2522], ["H", 0.8333, 0.0, 0.2522], ["H", 0.6667, 0.1667, 0.2522], ["H", 0.8333, 0.5, 0.2522], ["H", 0.0, 0.8333, 0.2522], ["H", 0.0, 0.3333, 0.2522], ["Ge", 0.6312, 0.1465, 0.7894], ["O", 0.8409, 0.6714, 0.6213], ["O", 0.5384, 0.9569, 0.791], ["O", 0.1343, 0.8196, 0.6237], ["O", 0.3866, 0.2273, 0.9076], ["Ge", 0.8704, 0.3365, 0.7389], ["Hf", 0.823, 0.8465, 0.8619], ["O", 0.1939, 0.8547, 0.9625], ["O", 0.2947, 0.8407, 0.9109], ["O", 0.1043, 0.1405, 0.7491], ["O", 0.0784, 0.3468, 0.8182], ["O", 0.8245, 0.821, 0.9039], ["Hf", 0.2066, 0.1555, 0.878], ["O", 0.9605, 0.3143, 0.8722], ["O", 0.3098, 0.2823, 0.7844], ["O", 0.7104, 0.2727, 0.6665], ["Hf", 0.2155, 0.1444, 0.6572], ["O", 0.9714, 0.5802, 0.6758], ["O", 0.0055, 0.0737, 0.8601], ["O", 0.8966, 0.5111, 0.7388], ["O", 0.8428, 0.793, 0.7608], ["O", 0.4139, 0.9122, 0.6882], ["O", 0.6545, 0.3398, 0.6188], ["O", 0.5205, 0.029, 0.9639], ["O", 0.4016, 0.6744, 0.8377], ["Hf", 0.5589, 0.0602, 0.6624], ["O", 0.1693, 0.7568, 0.7213], ["O", 0.9942, 0.641, 0.9197], ["O", 0.3124, 0.6619, 0.9648], ["O", 0.8936, 0.2852, 0.7045], ["O", 0.1948, 0.1837, 0.7], ["Ge", 0.4519, 0.9153, 0.8896], ["Hf", 0.9781, 0.9089, 0.7921], ["Hf", 0.9284, 0.3491, 0.6582], ["O", 0.3509, 0.361, 0.6605], ["Ge", 0.8476, 0.5052, 0.9384], ["O", 0.8528, 0.8538, 0.6637], ["Hf", 0.3093, 0.026, 0.9305], ["O", 0.5253, 0.078, 0.9092], ["O", 0.1363, 0.4435, 0.6725], ["Ge", 0.8469, 0.0074, 0.646], ["O", 0.4996, 0.0039, 0.6226], ["Ge", 0.2737, 0.9252, 0.7028], ["O", 0.6388, 0.7116, 0.7078], ["O", 0.3512, 0.1834, 0.9634], ["Ge", 0.991, 0.1594, 0.944], ["O", 0.8244, 0.6583, 0.9639], ["O", 0.7099, 0.2158, 0.7555], ["Ge", 0.9909, 0.6383, 0.7121], ["Ge", 0.1194, 0.3759, 0.8906], ["Ge", 0.331, 0.1517, 0.8059], ["O", 0.1129, 0.2344, 0.9129], ["Hf", 0.7033, 0.1517, 0.9358], ["O", 0.8549, 0.9859, 0.7193], ["Hf", 0.3128, 0.225, 0.7368], ["O", 0.5036, 0.2044, 0.7922], ["O", 0.7331, 0.9583, 0.8438], ["O", 0.3363, 0.1794, 0.6206], ["O", 0.3401, 0.0604, 0.7287], ["Ge", 0.8072, 0.8065, 0.7247], ["O", 0.1745, 0.3384, 0.6224], ["Hf", 0.549, 0.3598, 0.6512], ["O", 0.9766, 0.47, 0.6228], ["Hf", 0.5295, 0.8757, 0.8295], ["O", 0.996, 0.5177, 0.9654], ["Hf", 0.0098, 0.1768, 0.7123], ["O", 0.2116, 0.5494, 0.9044], ["O", 0.6751, 0.8276, 0.9643], ["O", 0.1347, 0.3144, 0.9645], ["O", 0.7585, 0.2054, 0.8166], ["O", 0.689, 0.9739, 0.666], ["Hf", 0.112, 0.2722, 0.7837], ["O", 0.4214, 0.1646, 0.6699], ["O", 0.4991, 0.555, 0.9149], ["O", 0.8476, 0.1806, 0.9687], ["O", 0.9994, 0.018, 0.9631], ["O", 0.1906, 0.9883, 0.7922], ["O", 0.6794, 0.5461, 0.6697], ["O", 0.5258, 0.8045, 0.8914], ["O", 0.528, 0.5228, 0.6227], ["O", 0.917, 0.7506, 0.7063], ["Hf", 0.6979, 0.7063, 0.9338], ["O", 0.0096, 0.0176, 0.6232], ["Hf", 0.4987, 0.3825, 0.9352], ["O", 0.3266, 0.6335, 0.6243], ["O", 0.6362, 0.6591, 0.8588], ["Hf", 0.912, 0.1846, 0.8385], ["O", 0.4406, 0.9585, 0.8542], ["O", 0.5093, 0.511, 0.9674], ["O", 0.1566, 0.9904, 0.9043], ["O", 0.311, 0.1625, 0.8421], ["O", 0.6945, 0.8411, 0.6219], ["Ge", 0.4301, 0.6069, 0.7179], ["Hf", 0.1745, 0.6622, 0.9348], ["O", 0.9596, 0.0829, 0.7999], ["O", 0.1562, 0.9346, 0.6754], ["O", 0.0231, 0.3282, 0.7514], ["Hf", 0.9759, 0.7551, 0.6542], ["O", 0.6646, 0.3424, 0.964], ["O", 0.9125, 0.8095, 0.8277], ["O", 0.6999, 0.511, 0.9213], ["O", 0.2687, 0.3818, 0.8711], ["O", 0.8334, 0.0849, 0.9215], ["O", 0.844, 0.1626, 0.6235], ["Ge", 0.2846, 0.4853, 0.6502], ["O", 0.4298, 0.619, 0.674], ["Hf", 0.6333, 0.6956, 0.6595], ["Hf", 0.4466, 0.6, 0.874], ["O", 0.987, 0.1562, 0.6671], ["O", 0.4164, 0.4289, 0.726], ["O", 0.8248, 0.3459, 0.922]]}, "structure_after_r2scan": {"lattice_angstrom": [[9.228, 5.328, 0.0], [-9.228, 5.328, 0.0], [0.0, 0.0, 46.673]], "sites_fractional": [["Si", 0.9945, 0.4949, 0.5876], ["Si", 0.1593, 0.8285, 0.5891], ["Si", 1.0, 0.9985, 0.5873], ["Si", 0.1653, 0.3312, 0.5865], ["Si", 0.333, 0.6588, 0.5892], ["Si", 0.3329, 0.1694, 0.5872], ["Si", 0.5029, 0.5004, 0.586], ["Si", 0.6683, 0.8365, 0.5848], ["Si", 0.4974, 0.9999, 0.5885], ["Si", 0.665, 0.3342, 0.5859], ["Si", 0.83, 0.6643, 0.5863], ["Si", 0.8348, 0.1668, 0.5881], ["C", 0.1665, 0.6636, 0.5762], ["C", 0.3292, 0.9979, 0.5754], ["C", 0.1646, 0.1646, 0.5737], ["C", 0.3336, 0.4973, 0.5737], ["C", 0.4961, 0.8307, 0.575], ["C", 0.4985, 0.333, 0.5727], ["C", 0.6659, 0.6677, 0.5728], ["C", 0.8355, 0.0022, 0.5735], ["C", 0.6666, 0.1653, 0.5746], ["C", 0.8326, 0.4997, 0.573], ["C", 0.9977, 0.8318, 0.5736], ["C", 0.9988, 0.3318, 0.5737], ["Si", 0.167, 0.6663, 0.5343], ["Si", 0.3322, 0.9994, 0.5341], ["Si", 0.1662, 0.166, 0.5332], ["Si", 0.3334, 0.4997, 0.5332], ["Si", 0.4983, 0.8325, 0.5337], ["Si", 0.4994, 0.3332, 0.5328], ["Si", 0.6666, 0.6667, 0.5327], ["Si", 0.8344, 0.0012, 0.5331], ["Si", 0.667, 0.1663, 0.5337], ["Si", 0.8335, 0.5002, 0.533], ["Si", 0.9998, 0.8333, 0.5333], ["Si", 0.9994, 0.3328, 0.5333], ["C", 0.1667, 0.5, 0.5198], ["C", 0.3333, 0.8333, 0.5198], ["C", 0.1667, 1.0, 0.5198], ["C", 0.3333, 0.3333, 0.5198], ["C", 0.5, 0.6667, 0.5198], ["C", 0.5, 0.1667, 0.5198], ["C", 0.6667, 0.5, 0.5198], ["C", 0.8333, 0.8333, 0.5198], ["C", 0.6667, 1.0, 0.5198], ["C", 0.8333, 0.3333, 0.5198], ["C", 0.0, 0.6667, 0.5198], ["C", 0.0, 0.1667, 0.5198], ["Si", 0.1667, 0.5, 0.4793], ["Si", 0.3333, 0.8333, 0.4793], ["Si", 0.1667, 1.0, 0.4793], ["Si", 0.3333, 0.3333, 0.4793], ["Si", 0.5, 0.6667, 0.4793], ["Si", 0.5, 0.1667, 0.4793], ["Si", 0.6667, 0.5, 0.4793], ["Si", 0.8333, 0.8333, 0.4793], ["Si", 0.6667, 1.0, 0.4793], ["Si", 0.8333, 0.3333, 0.4793], ["Si", 0.0, 0.6667, 0.4793], ["Si", 0.0, 0.1667, 0.4793], ["C", 0.1667, 0.6667, 0.4657], ["C", 0.3333, 0.0, 0.4657], ["C", 0.1667, 0.1667, 0.4657], ["C", 0.3333, 0.5, 0.4657], ["C", 0.5, 0.8333, 0.4657], ["C", 0.5, 0.3333, 0.4657], ["C", 0.6667, 0.6667, 0.4657], ["C", 0.8333, 0.0, 0.4657], ["C", 0.6667, 0.1667, 0.4657], ["C", 0.8333, 0.5, 0.4657], ["C", 0.0, 0.8333, 0.4657], ["C", 0.0, 0.3333, 0.4657], ["Si", 0.1667, 0.6667, 0.4253], ["Si", 0.3333, 0.0, 0.4253], ["Si", 0.1667, 0.1667, 0.4253], ["Si", 0.3333, 0.5, 0.4253], ["Si", 0.5, 0.8333, 0.4253], ["Si", 0.5, 0.3333, 0.4253], ["Si", 0.6667, 0.6667, 0.4253], ["Si", 0.8333, 0.0, 0.4253], ["Si", 0.6667, 0.1667, 0.4253], ["Si", 0.8333, 0.5, 0.4253], ["Si", 0.0, 0.8333, 0.4253], ["Si", 0.0, 0.3333, 0.4253], ["C", 1.0, 0.5, 0.4119], ["C", 0.1667, 0.8333, 0.4119], ["C", 0.0, 0.0, 0.4119], ["C", 0.1667, 0.3333, 0.4119], ["C", 0.3333, 0.6667, 0.4119], ["C", 0.3333, 0.1667, 0.4119], ["C", 0.5, 0.5, 0.4119], ["C", 0.6667, 0.8333, 0.4119], ["C", 0.5, 1.0, 0.4119], ["C", 0.6667, 0.3333, 0.4119], ["C", 0.8333, 0.6667, 0.4119], ["C", 0.8333, 0.1667, 0.4119], ["Si", 1.0, 0.5, 0.3714], ["Si", 0.1667, 0.8333, 0.3714], ["Si", 0.0, 0.0, 0.3714], ["Si", 0.1667, 0.3333, 0.3714], ["Si", 0.3333, 0.6667, 0.3714], ["Si", 0.3333, 0.1667, 0.3714], ["Si", 0.5, 0.5, 0.3714], ["Si", 0.6667, 0.8333, 0.3714], ["Si", 0.5, 1.0, 0.3714], ["Si", 0.6667, 0.3333, 0.3714], ["Si", 0.8333, 0.6667, 0.3714], ["Si", 0.8333, 0.1667, 0.3714], ["C", 0.1667, 0.6667, 0.3578], ["C", 0.3333, 0.0, 0.3578], ["C", 0.1667, 0.1667, 0.3578], ["C", 0.3333, 0.5, 0.3578], ["C", 0.5, 0.8333, 0.3578], ["C", 0.5, 0.3333, 0.3578], ["C", 0.6667, 0.6667, 0.3578], ["C", 0.8333, 0.0, 0.3578], ["C", 0.6667, 0.1667, 0.3578], ["C", 0.8333, 0.5, 0.3578], ["C", 0.0, 0.8333, 0.3578], ["C", 0.0, 0.3333, 0.3578], ["H", 0.1667, 0.6667, 0.3349], ["H", 0.3333, 0.0, 0.3349], ["H", 0.1667, 0.1667, 0.3349], ["H", 0.3333, 0.5, 0.3349], ["H", 0.5, 0.8333, 0.3349], ["H", 0.5, 0.3333, 0.3349], ["H", 0.6667, 0.6667, 0.3349], ["H", 0.8333, 0.0, 0.3349], ["H", 0.6667, 0.1667, 0.3349], ["H", 0.8333, 0.5, 0.3349], ["H", 0.0, 0.8333, 0.3349], ["H", 0.0, 0.3333, 0.3349], ["Si", 0.9978, 0.5023, 0.001], ["Si", 0.1699, 0.837, 0.9985], ["Si", 0.9983, 0.0024, 0.9991], ["Si", 0.1597, 0.3305, 0.9992], ["Si", 0.3296, 0.6656, 0.9992], ["Si", 0.3342, 0.1694, 0.9998], ["Si", 0.4998, 0.5028, 0.0018], ["Si", 0.6655, 0.833, 0.9996], ["Si", 0.5014, 0.0031, 0.9987], ["Si", 0.6639, 0.3335, 0.0001], ["Si", 0.8309, 0.6658, 0.9997], ["Si", 0.8341, 0.1694, 0.0036], ["C", 0.1655, 0.6695, 0.0133], ["C", 0.3343, 0.0025, 0.0127], ["C", 0.1663, 0.167, 0.0128], ["C", 0.3294, 0.4986, 0.0128], ["C", 0.4985, 0.8341, 0.0122], ["C", 0.4989, 0.3342, 0.0138], ["C", 0.6674, 0.6688, 0.0142], ["C", 0.8325, 0.9998, 0.014], ["C", 0.6654, 0.1683, 0.0138], ["C", 0.8305, 0.5, 0.0136], ["C", 0.0003, 0.8349, 0.0115], ["C", 0.0004, 0.3376, 0.0147], ["Si", 0.1665, 0.6675, 0.0537], ["Si", 0.3333, 0.0001, 0.0534], ["Si", 0.1667, 0.1666, 0.0535], ["Si", 0.3319, 0.4993, 0.0535], ["Si", 0.4996, 0.8334, 0.0532], ["Si", 0.4997, 0.333, 0.054], ["Si", 0.6671, 0.6672, 0.0541], ["Si", 0.833, 0.9991, 0.0541], ["Si", 0.6658, 0.1667, 0.0541], ["Si", 0.8324, 0.4997, 0.0539], ["Si", 0.0002, 0.8337, 0.0531], ["Si", 0.0008, 0.3347, 0.0544], ["C", 0.1667, 0.5, 0.0673], ["C", 0.3333, 0.8333, 0.0673], ["C", 0.1667, 1.0, 0.0673], ["C", 0.3333, 0.3333, 0.0673], ["C", 0.5, 0.6667, 0.0673], ["C", 0.5, 0.1667, 0.0673], ["C", 0.6667, 0.5, 0.0673], ["C", 0.8333, 0.8333, 0.0673], ["C", 0.6667, 1.0, 0.0673], ["C", 0.8333, 0.3333, 0.0673], ["C", 0.0, 0.6667, 0.0673], ["C", 0.0, 0.1667, 0.0673], ["Si", 0.1667, 0.5, 0.1079], ["Si", 0.3333, 0.8333, 0.1079], ["Si", 0.1667, 1.0, 0.1079], ["Si", 0.3333, 0.3333, 0.1079], ["Si", 0.5, 0.6667, 0.1079], ["Si", 0.5, 0.1667, 0.1079], ["Si", 0.6667, 0.5, 0.1079], ["Si", 0.8333, 0.8333, 0.1079], ["Si", 0.6667, 1.0, 0.1079], ["Si", 0.8333, 0.3333, 0.1079], ["Si", 0.0, 0.6667, 0.1079], ["Si", 0.0, 0.1667, 0.1079], ["C", 0.1667, 0.6667, 0.1214], ["C", 0.3333, 0.0, 0.1214], ["C", 0.1667, 0.1667, 0.1214], ["C", 0.3333, 0.5, 0.1214], ["C", 0.5, 0.8333, 0.1214], ["C", 0.5, 0.3333, 0.1214], ["C", 0.6667, 0.6667, 0.1214], ["C", 0.8333, 0.0, 0.1214], ["C", 0.6667, 0.1667, 0.1214], ["C", 0.8333, 0.5, 0.1214], ["C", 0.0, 0.8333, 0.1214], ["C", 0.0, 0.3333, 0.1214], ["Si", 0.1667, 0.6667, 0.1618], ["Si", 0.3333, 0.0, 0.1618], ["Si", 0.1667, 0.1667, 0.1618], ["Si", 0.3333, 0.5, 0.1618], ["Si", 0.5, 0.8333, 0.1618], ["Si", 0.5, 0.3333, 0.1618], ["Si", 0.6667, 0.6667, 0.1618], ["Si", 0.8333, 0.0, 0.1618], ["Si", 0.6667, 0.1667, 0.1618], ["Si", 0.8333, 0.5, 0.1618], ["Si", 0.0, 0.8333, 0.1618], ["Si", 0.0, 0.3333, 0.1618], ["C", 1.0, 0.5, 0.1752], ["C", 0.1667, 0.8333, 0.1752], ["C", 0.0, 0.0, 0.1752], ["C", 0.1667, 0.3333, 0.1752], ["C", 0.3333, 0.6667, 0.1752], ["C", 0.3333, 0.1667, 0.1752], ["C", 0.5, 0.5, 0.1752], ["C", 0.6667, 0.8333, 0.1752], ["C", 0.5, 1.0, 0.1752], ["C", 0.6667, 0.3333, 0.1752], ["C", 0.8333, 0.6667, 0.1752], ["C", 0.8333, 0.1667, 0.1752], ["Si", 1.0, 0.5, 0.2158], ["Si", 0.1667, 0.8333, 0.2158], ["Si", 0.0, 0.0, 0.2158], ["Si", 0.1667, 0.3333, 0.2158], ["Si", 0.3333, 0.6667, 0.2158], ["Si", 0.3333, 0.1667, 0.2158], ["Si", 0.5, 0.5, 0.2158], ["Si", 0.6667, 0.8333, 0.2158], ["Si", 0.5, 1.0, 0.2158], ["Si", 0.6667, 0.3333, 0.2158], ["Si", 0.8333, 0.6667, 0.2158], ["Si", 0.8333, 0.1667, 0.2158], ["C", 0.1667, 0.6667, 0.2293], ["C", 0.3333, 0.0, 0.2293], ["C", 0.1667, 0.1667, 0.2293], ["C", 0.3333, 0.5, 0.2293], ["C", 0.5, 0.8333, 0.2293], ["C", 0.5, 0.3333, 0.2293], ["C", 0.6667, 0.6667, 0.2293], ["C", 0.8333, 0.0, 0.2293], ["C", 0.6667, 0.1667, 0.2293], ["C", 0.8333, 0.5, 0.2293], ["C", 0.0, 0.8333, 0.2293], ["C", 0.0, 0.3333, 0.2293], ["H", 0.1667, 0.6667, 0.2522], ["H", 0.3333, 0.0, 0.2522], ["H", 0.1667, 0.1667, 0.2522], ["H", 0.3333, 0.5, 0.2522], ["H", 0.5, 0.8333, 0.2522], ["H", 0.5, 0.3333, 0.2522], ["H", 0.6667, 0.6667, 0.2522], ["H", 0.8333, 0.0, 0.2522], ["H", 0.6667, 0.1667, 0.2522], ["H", 0.8333, 0.5, 0.2522], ["H", 0.0, 0.8333, 0.2522], ["H", 0.0, 0.3333, 0.2522], ["Ge", 0.6189, 0.1221, 0.7895], ["O", 0.8201, 0.6618, 0.6215], ["O", 0.525, 0.9335, 0.7911], ["O", 0.125, 0.8132, 0.6236], ["O", 0.379, 0.2171, 0.9082], ["Ge", 0.8492, 0.3088, 0.7374], ["Hf", 0.8102, 0.8264, 0.8641], ["O", 0.1895, 0.8478, 0.9628], ["O", 0.2937, 0.8329, 0.9118], ["O", 0.0909, 0.1178, 0.7493], ["O", 0.0681, 0.3266, 0.8189], ["O", 0.8113, 0.8088, 0.9056], ["Hf", 0.1977, 0.1426, 0.88], ["O", 0.9492, 0.2958, 0.8723], ["O", 0.2958, 0.2602, 0.7844], ["O", 0.6843, 0.2749, 0.669], ["Hf", 0.1985, 0.1404, 0.6585], ["O", 0.9385, 0.5736, 0.6742], ["O", 0.996, 0.0568, 0.8609], ["O", 0.8709, 0.4833, 0.7362], ["O", 0.8554, 0.7764, 0.7641], ["O", 0.3915, 0.899, 0.6859], ["O", 0.6565, 0.3423, 0.6201], ["O", 0.5125, 0.0234, 0.9637], ["O", 0.39, 0.6515, 0.8369], ["Hf", 0.5459, 0.0545, 0.6634], ["O", 0.1427, 0.732, 0.7186], ["O", 0.9912, 0.6365, 0.9197], ["O", 0.3099, 0.6566, 0.9648], ["O", 0.8821, 0.2668, 0.7023], ["O", 0.1924, 0.1801, 0.7016], ["Ge", 0.4451, 0.908, 0.8891], ["Hf", 0.9798, 0.8907, 0.7968], ["Hf", 0.9055, 0.3696, 0.6586], ["O", 0.3347, 0.3664, 0.6624], ["Ge", 0.8453, 0.5013, 0.9386], ["O", 0.8153, 0.8285, 0.6617], ["Hf", 0.3044, 0.0159, 0.932], ["O", 0.5251, 0.071, 0.9082], ["O", 0.1153, 0.4426, 0.6703], ["Ge", 0.8388, 0.0055, 0.6462], ["O", 0.4953, 0.0036, 0.6232], ["Ge", 0.2505, 0.9039, 0.7023], ["O", 0.6088, 0.6926, 0.7262], ["O", 0.3473, 0.1777, 0.9638], ["Ge", 0.9831, 0.1522, 0.9451], ["O", 0.8207, 0.6523, 0.9643], ["O", 0.6895, 0.1886, 0.754], ["Ge", 0.9598, 0.6225, 0.7119], ["Ge", 0.1087, 0.3629, 0.891], ["Ge", 0.3291, 0.1394, 0.8078], ["O", 0.1039, 0.2223, 0.9132], ["Hf", 0.698, 0.1474, 0.9363], ["O", 0.836, 0.9649, 0.7207], ["Hf", 0.297, 0.1988, 0.7393], ["O", 0.4958, 0.1877, 0.7915], ["O", 0.7233, 0.9387, 0.844], ["O", 0.337, 0.1907, 0.622], ["O", 0.3123, 0.0295, 0.7298], ["Ge", 0.7955, 0.7932, 0.7309], ["O", 0.1647, 0.3298, 0.6217], ["Hf", 0.5313, 0.3453, 0.6513], ["O", 0.9738, 0.4732, 0.6221], ["Hf", 0.5167, 0.8525, 0.8301], ["O", 0.9924, 0.5136, 0.9656], ["Hf", 0.9965, 0.1546, 0.7135], ["O", 0.2009, 0.5365, 0.9047], ["O", 0.6699, 0.8233, 0.9648], ["O", 0.1301, 0.3097, 0.9644], ["O", 0.7525, 0.1834, 0.8151], ["O", 0.6861, 0.9838, 0.6663], ["Hf", 0.0975, 0.2537, 0.7845], ["O", 0.404, 0.1592, 0.671], ["O", 0.4898, 0.5418, 0.9149], ["O", 0.8436, 0.1747, 0.9688], ["O", 0.9961, 0.0127, 0.9636], ["O", 0.191, 0.9727, 0.7948], ["O", 0.6129, 0.5314, 0.6773], ["O", 0.514, 0.792, 0.8885], ["O", 0.5232, 0.5136, 0.6217], ["O", 0.8823, 0.7311, 0.7069], ["Hf", 0.6861, 0.6936, 0.936], ["O", 0.9992, 0.9998, 0.6236], ["Hf", 0.4928, 0.3708, 0.9362], ["O", 0.3444, 0.6333, 0.6251], ["O", 0.627, 0.6402, 0.8592], ["Hf", 0.9007, 0.1614, 0.8397], ["O", 0.4306, 0.9447, 0.8533], ["O", 0.5104, 0.5088, 0.9671], ["O", 0.1508, 0.9772, 0.9052], ["O", 0.3083, 0.1577, 0.8434], ["O", 0.6826, 0.8501, 0.6199], ["Ge", 0.4874, 0.5522, 0.7046], ["Hf", 0.1697, 0.6534, 0.9355], ["O", 0.9561, 0.0632, 0.8011], ["O", 0.1353, 0.9274, 0.6762], ["O", 0.9996, 0.2976, 0.7505], ["Hf", 0.9665, 0.762, 0.6524], ["O", 0.6597, 0.333, 0.9642], ["O", 0.9124, 0.7904, 0.8317], ["O", 0.6932, 0.5018, 0.9221], ["O", 0.2577, 0.3682, 0.8715], ["O", 0.826, 0.0775, 0.9221], ["O", 0.8456, 0.1624, 0.6244], ["Ge", 0.2579, 0.472, 0.6482], ["O", 0.4369, 0.634, 0.6774], ["Hf", 0.6056, 0.687, 0.6497], ["Hf", 0.4371, 0.5826, 0.8746], ["O", 0.9915, 0.1227, 0.6687], ["O", 0.395, 0.412, 0.7277], ["O", 0.8242, 0.3416, 0.9225]]}, "definitions": "The barrier for holes is the channel's valence edge less the insulator's, and that for electrons is the insulator's conduction edge less the channel's. By our own rule, the glass's valence edge passes over one filled level for every 20 anions, which in oxides usually puts it 0.2 to 0.7 eV under the highest, and with nitrogen can put it further. Its conduction edge passes over up to as many empty levels that are spread over fewer than ten atoms.", "run_times": ["r²SCAN and HSE06 on the channel's crystal (8 atoms): 8 s on 16 vCPUs (Intel Xeon).", "melt, quench and vibrations of the glass with PET-MAD, 6 runs (105 atoms): 2,201 to 2,334 s each on 4 vCPUs (AMD EPYC).", "r²SCAN relaxation of the glass in the DFT code, 6 runs (105 atoms): 218 to 777 s each on 16 vCPUs (AMD EPYC, Intel Xeon).", "levels of the glass in the DFT code, once with HSE06 and twice with dielectric-dependent PBE0, 6 runs (105 atoms): 454 to 1,635 s each on 16 vCPUs (AMD EPYC, Intel Xeon).", "melt and quench of the insulator on the channel with PET-MAD, 10 runs (279 atoms): 1,330 to 20,921 s each on 16 vCPUs (AMD EPYC).", "r²SCAN relaxation of the stack in the DFT code, 10 runs (375 atoms): 250 to 1,006 s each on 16 vCPUs (AMD EPYC, Intel Xeon)."]}